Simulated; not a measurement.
{"material": "amorphous SiO₂/largely crystalline HfO₂ with an oxide layer of 75% Ta and 25% Gd", "family": "dipole layers between amorphous silica and largely crystalline hafnia", "design": {"dopant": "Gd", "codopant": "Ta", "share": 75}, "added_cations_1e14_per_cm2": {"Gd": 1.81, "Ta": 5.44}, "method": "Learned potentials made this structure. NEP89 quenched the two films, and PET-MAD relaxed them, and then, with every mass set to 25 u, melted the middle of the stack at 5000 K, held it at 3200 K for 4.5 ps, cooled it to 1400 K in 9 ps and then to 100 K, and relaxed it. r²SCAN in VASP at 420 eV (PAW, Γ point, dipole correction) then relaxed it for up to 12 steps, towards 0.12 eV/Å. Atoms tagged 0 stayed where the potentials put them, and those tagged 2 moved as one body. A threshold shift is the vacuum step of a blank, which is the same stack with a layer of HfO₂, less this stack's. The learned potential is poor for open 4f shells, so it melted Y in place of Gd, and only the DFT relaxation tells the two apart. There Gd is trivalent, with its 4f electrons held in the core, so their levels are left out of the gap. Our DFT code has no PAW file of Eu, Gd or Yb with 4f in the core, so VASP calculated these cells. The undoped ones are our DFT code's.", "check_against_measurements": "This method missed its check: for six elements, differences between mean shifts were 0.32 V off, where 0.25 was allowed and predicting no change gives 0.44. That supports a large change's direction, and not its size. The other quantities are unchecked. Measured with Gd alone, in other stacks: about −0.35 V from a cap of unknown dose, though +0.11 V without the gate's silicon overlayer (Caraveo-Frescas et al., Applied Physics Letters, 2012).", "limits": "There is no silicon channel, gate metal or fixed charge, and the layer was put at the interface by hand. The potentials have no explicit long-range electrostatics. PET-MAD's energies favour large dipoles more than r²SCAN's do, so it probably exaggerates differences between layers. The slab's free faces can set its gap. The melt's height is fixed by an assumed volume for each oxide, which the added thickness mostly repeats.", "note": "This is one small glass. Its step scatters from glass to glass by 0.6 to 1.2 V, depending on the layer, so only the mean of many is a prediction. A state's shares are of its weight inside VASP's PAW spheres, and another division would give other shares.", "zero_of_the_shifts": "The blank only adds HfO₂ to HfO₂, which should shift nothing, yet its vacuum step lies 0.26 ± 0.05 V from that of the stack with no layer, for an unknown cause. So the zero of these shifts is unsure by about that much, and those from the blank were mostly more negative than the measured ones. This layer's mean shift is negative from the blank and positive from the stack with no layer, so the calculation doesn't show which way it moves a threshold.", "threshold_shift_of_all_cells_V": {"mean": -0.2, "standard_error": 0.069, "cells": 125, "mean_from_the_stack_with_no_layer": 0.067}, "r2SCAN": {"vacuum_step_hafnia_less_silica_eV": -1.771, "slab_gap_eV": 3.853, "highest_filled_state_shares": {"Si": 0.0, "O": 0.93, "Hf": 0.05, "Gd": 0.01, "Ta": 0.01}, "lowest_empty_state_shares": {"Si": 0.0, "O": 0.13, "Hf": 0.31, "Gd": 0.0, "Ta": 0.55}, "threshold_shift_V": -0.371, "largest_force_left_eV_per_angstrom": 0.104, "dopants": {"Gd": {"effective_coordination_number": 5.43, "oxygen_bond_angstrom": 2.28, "share_of_its_oxygens_on_Si": 0.17, "share_of_its_oxygens_on_Hf": 0.42}, "Ta": {"effective_coordination_number": 5.25, "oxygen_bond_angstrom": 1.966, "share_of_its_oxygens_on_Si": 0.19, "share_of_its_oxygens_on_Hf": 0.58}}, "Si_O_Si_bridges": 44, "oxygens_on_one_Si": 8, "O_O_bonds": 0}, "structure_from_the_learned_potentials": {"cell_angstrom": [10.5, 10.5, 30.0], "elements": "Si Si O O O Si O Si Si O O Si O O Si O O O O O O Si O O Si Si Si Si O O O Si O O O O Si O Si O O O O O Si O O O Si O O Si O Si O O Si O O O Si O Si O O O O O Si O Si O Hf O Hf O O O O O O O O O Hf Hf Hf Hf O O O O O O O Hf Hf Hf O O O O O Hf Hf O O O O Hf O Hf O O O Hf O Hf Hf O Hf O O Hf O O O O Hf Hf Hf O Hf O O O O O Hf O Hf O O O O Gd Ta O O O Ta O Ta O Gd O O O O O Ta O O Ta O O Ta O O O", "tags": "11010011101110000100101101000010011000100000001101111100010111110011101111111111112121212122211211222122222122221212212212121221212111212111122211111111111111111111111111", "positions_angstrom": [[8.126, 5.663, 12.934], [5.745, 7.557, 9.657], [6.332, 1.3, 5.355], [2.411, 5.242, 13.127], [5.314, 8.679, 8.562], [4.929, 1.329, 6.208], [4.213, 3.938, 12.024], [7.618, 3.761, 10.646], [1.138, 10.105, 11.831], [9.841, 3.925, 7.082], [6.113, 3.103, 10.596], [7.87, 1.512, 12.346], [1.551, 3.2, 11.624], [1.359, 10.039, 5.601], [8.41, 9.022, 7.549], [3.289, 8.158, 5.782], [5.456, 6.79, 6.578], [8.573, 2.694, 11.442], [3.045, 9.826, 7.794], [9.927, 9.384, 7.12], [4.533, 6.632, 10.174], [8.284, 3.799, 7.543], [2.719, 1.669, 9.939], [8.805, 0.963, 13.553], [10.483, 0.13, 6.246], [9.772, 8.124, 12.691], [7.74, 1.018, 6.129], [6.879, 6.454, 7.272], [4.402, 2.863, 6.288], [0.426, 1.409, 7.116], [0.475, 0.798, 10.889], [3.821, 6.833, 6.561], [3.861, 0.31, 5.518], [6.886, 4.165, 18.154], [7.599, 5.181, 11.456], [8.003, 7.577, 6.944], [0.567, 2.962, 7.508], [3.082, 6.84, 8.039], [1.224, 2.182, 10.379], [7.867, 2.301, 7.116], [8.279, 9.181, 9.141], [9.19, 0.723, 5.375], [6.716, 6.516, 8.892], [3.444, 5.372, 5.934], [4.472, 10.071, 8.568], [1.948, 3.514, 6.934], [6.492, 2.24, 12.958], [4.717, 0.017, 10.064], [2.856, 9.693, 6.164], [9.51, 6.54, 12.757], [4.274, 1.446, 12.11], [3.49, 5.803, 9.251], [6.413, 8.392, 10.84], [6.001, 6.572, 14.959], [8.104, 3.951, 9.135], [0.556, 2.949, 9.126], [3.469, 4.04, 6.884], [2.678, 9.946, 11.397], [7.447, 10.14, 6.911], [2.977, 5.758, 16.568], [5.288, 2.717, 11.949], [1.155, 0.164, 13.329], [2.659, 4.413, 11.762], [8.409, 4.372, 13.798], [3.98, 4.497, 8.389], [5.157, 0.792, 7.742], [2.462, 5.258, 10.379], [7.433, 0.391, 11.211], [3.567, 0.681, 10.911], [7.414, 4.981, 6.848], [7.7, 9.375, 10.682], [8.641, 8.806, 11.82], [7.453, 8.028, 19.745], [2.887, 0.268, 20.37], [7.449, 0.8, 20.622], [9.34, 4.766, 19.085], [0.655, 1.656, 19.242], [7.09, 5.989, 19.673], [9.9, 0.273, 17.212], [2.456, 1.623, 16.892], [8.396, 7.453, 18.01], [9.357, 3.203, 21.026], [2.369, 9.654, 24.637], [4.291, 4.381, 19.948], [2.367, 2.97, 23.111], [1.396, 0.075, 17.787], [5.866, 8.218, 23.117], [0.629, 7.485, 20.118], [4.117, 6.815, 22.631], [6.116, 2.754, 20.988], [9.368, 9.65, 24.642], [7.617, 9.337, 22.824], [2.366, 1.593, 24.584], [7.821, 10.004, 19.075], [3.396, 9.61, 17.91], [4.119, 0.304, 24.209], [5.072, 9.404, 16.728], [7.619, 3.971, 20.057], [2.367, 6.844, 24.586], [0.617, 9.337, 22.821], [0.62, 6.816, 22.63], [6.002, 0.753, 17.091], [0.617, 4.087, 22.818], [5.867, 2.97, 23.111], [7.618, 0.303, 24.21], [2.365, 4.402, 24.638], [7.616, 6.817, 22.631], [4.362, 2.223, 18.529], [4.116, 1.566, 22.627], [7.618, 5.553, 24.21], [0.62, 1.565, 22.626], [9.368, 2.969, 23.111], [9.296, 7.884, 20.812], [5.869, 4.398, 24.64], [5.433, 0.29, 20.344], [4.117, 5.554, 24.212], [7.619, 1.565, 22.627], [4.215, 9.106, 19.858], [0.618, 5.553, 24.209], [9.368, 6.84, 24.584], [0.71, 0.447, 20.795], [4.118, 4.088, 22.823], [0.802, 6.993, 18.171], [9.368, 8.219, 23.115], [2.467, 8.023, 20.983], [4.12, 9.34, 22.82], [9.367, 1.589, 24.58], [9.321, 0.231, 21.123], [2.368, 8.22, 23.114], [4.131, 1.964, 20.467], [0.618, 0.304, 24.207], [1.48, 5.52, 20.408], [3.433, 5.913, 20.781], [0.786, 9.417, 19.405], [5.867, 9.648, 24.645], [5.814, 8.259, 20.985], [9.368, 4.4, 24.638], [2.26, 2.873, 21.007], [2.193, 0.975, 14.811], [7.89, 2.044, 19.146], [0.576, 3.658, 19.984], [5.868, 1.588, 24.578], [7.618, 4.088, 22.821], [5.865, 6.839, 24.586], [1.31, 4.041, 18.121], [9.669, 3.518, 15.156], [9.748, 10.474, 15.062], [3.978, 6.919, 19.238], [1.194, 4.632, 15.296], [5.437, 8.027, 15.385], [4.377, 1.92, 16.731], [8.027, 10.213, 15.819], [3.132, 4.645, 14.814], [6.66, 5.967, 16.365], [4.892, 5.205, 17.996], [3.047, 2.797, 14.453], [0.3, 1.686, 15.128], [9.649, 5.342, 16.535], [4.746, 5.641, 14.51], [8.37, 2.41, 16.538], [1.12, 5.501, 17.082], [1.243, 9.924, 15.87], [4.105, 0.363, 15.453], [8.043, 0.865, 17.464], [9.794, 8.784, 14.179], [0.592, 8.588, 11.852], [8.144, 5.662, 17.7], [7.057, 6.618, 13.731], [5.753, 8.614, 18.412], [4.555, 3.712, 16.262]]}, "structure_after_r2SCAN": {"cell_angstrom": [10.5, 10.5, 30.0], "elements": "Si Si O O O Si O Si Si O O Si O O Si O O O O O O Si O O Si Si Si Si O O O Si O O O O Si O Si O O O O O Si O O O Si O O Si O Si O O Si O O O Si O Si O O O O O Si O Si O Hf O Hf O O O O O O O O O Hf Hf Hf Hf O O O O O O O Hf Hf Hf O O O O O Hf Hf O O O O Hf O Hf O O O Hf O Hf Hf O Hf O O Hf O O O O Hf Hf Hf O Hf O O O O O Hf O Hf O O O O Gd Ta O O O Ta O Ta O Gd O O O O O Ta O O Ta O O Ta O O O", "tags": "11010011101110000100101101000010011000100000001101111100010111110011101111111111112121212122211211222122222122221212212212121221212111212111122211111111111111111111111111", "positions_angstrom": [[7.677, 6.007, 12.939], [5.747, 7.561, 9.662], [6.332, 1.3, 5.355], [2.112, 5.364, 13.05], [5.314, 8.679, 8.562], [4.929, 1.329, 6.208], [4.072, 4.06, 12.136], [7.508, 3.948, 10.638], [1.053, 10.189, 11.949], [9.841, 3.925, 7.082], [5.979, 3.329, 10.598], [7.66, 1.612, 12.246], [1.501, 3.198, 11.606], [1.359, 10.039, 5.601], [8.41, 9.022, 7.549], [3.289, 8.158, 5.782], [5.456, 6.79, 6.578], [8.408, 2.876, 11.508], [3.045, 9.826, 7.794], [9.927, 9.384, 7.12], [4.534, 6.629, 10.176], [8.284, 3.799, 7.543], [2.617, 1.59, 9.887], [8.493, 0.967, 13.463], [10.483, 0.13, 6.246], [9.531, 8.384, 12.914], [7.74, 1.018, 6.129], [6.879, 6.454, 7.272], [4.402, 2.863, 6.288], [0.426, 1.409, 7.116], [0.374, 0.803, 10.91], [3.821, 6.833, 6.561], [3.861, 0.31, 5.518], [6.346, 4.899, 18.027], [7.478, 5.404, 11.411], [8.003, 7.577, 6.944], [0.567, 2.962, 7.508], [3.082, 6.84, 8.039], [1.165, 2.156, 10.378], [7.867, 2.301, 7.116], [8.279, 9.181, 9.141], [9.19, 0.723, 5.375], [6.716, 6.516, 8.892], [3.444, 5.372, 5.934], [4.472, 10.071, 8.568], [1.948, 3.514, 6.934], [6.306, 2.306, 12.906], [4.626, -0.033, 10.09], [2.856, 9.693, 6.164], [9.115, 6.826, 12.991], [4.129, 1.568, 12.017], [3.481, 5.805, 9.252], [6.438, 8.412, 10.832], [5.53, 7.231, 14.804], [8.104, 3.951, 9.135], [0.556, 2.949, 9.126], [3.469, 4.04, 6.884], [2.569, 9.946, 11.457], [7.447, 10.14, 6.911], [2.464, 6.54, 16.537], [5.128, 2.848, 11.913], [1.124, 0.481, 13.33], [2.524, 4.478, 11.765], [7.76, 4.756, 13.909], [3.98, 4.497, 8.389], [5.157, 0.792, 7.742], [2.409, 5.281, 10.347], [7.301, 0.532, 11.042], [3.466, 0.654, 10.906], [7.414, 4.981, 6.848], [7.65, 9.485, 10.638], [8.628, 9.098, 11.822], [6.768, 8.719, 19.723], [2.144, 1.074, 20.061], [6.668, 1.536, 20.606], [8.707, 5.494, 19.042], [-0.104, 2.452, 19.259], [6.346, 6.694, 19.568], [9.34, 0.886, 17.279], [1.854, 2.241, 16.958], [7.838, 8.162, 18.054], [8.65, 3.99, 20.977], [1.637, 10.476, 24.564], [3.573, 5.133, 19.844], [1.635, 3.792, 23.038], [0.871, 0.728, 17.895], [5.134, 9.041, 23.044], [-0.073, 8.226, 20.117], [3.385, 7.637, 22.558], [5.397, 3.548, 20.916], [8.636, 10.472, 24.569], [6.884, 10.159, 22.751], [1.634, 2.416, 24.511], [7.117, 10.711, 19.104], [2.82, 10.225, 17.862], [3.387, 1.126, 24.136], [4.552, 10.047, 16.635], [6.946, 4.675, 19.946], [1.635, 7.666, 24.514], [-0.115, 10.159, 22.748], [-0.112, 7.638, 22.557], [5.43, 1.428, 16.986], [-0.115, 4.909, 22.746], [5.135, 3.793, 23.038], [6.886, 1.125, 24.137], [1.633, 5.224, 24.565], [6.884, 7.639, 22.558], [3.822, 2.89, 18.457], [3.384, 2.388, 22.554], [6.886, 6.376, 24.137], [-0.112, 2.387, 22.553], [8.635, 3.792, 23.038], [8.588, 8.638, 20.802], [5.136, 5.22, 24.567], [4.685, 1.038, 20.355], [3.385, 6.376, 24.139], [6.886, 2.388, 22.554], [3.528, 9.843, 19.788], [-0.114, 6.375, 24.136], [8.636, 7.663, 24.511], [-0.102, 1.212, 20.772], [3.386, 4.91, 22.75], [0.236, 7.74, 18.182], [8.635, 9.042, 23.042], [1.754, 8.816, 20.94], [3.388, 10.162, 22.747], [8.635, 2.412, 24.507], [8.552, 0.997, 21.13], [1.636, 9.042, 23.041], [3.403, 2.751, 20.355], [-0.114, 1.126, 24.134], [0.79, 6.286, 20.41], [2.733, 6.631, 20.757], [0.038, 10.154, 19.468], [5.135, 10.47, 24.572], [5.139, 9.048, 20.939], [8.636, 5.222, 24.565], [1.581, 3.676, 20.957], [1.621, 1.492, 14.874], [7.165, 2.739, 19.119], [-0.117, 4.427, 19.928], [5.136, 2.41, 24.506], [6.886, 4.91, 22.748], [5.132, 7.661, 24.513], [0.719, 4.856, 18.117], [9.234, 4.096, 15.2], [9.222, 10.849, 15.172], [3.313, 7.698, 19.292], [0.767, 5.269, 15.288], [5.024, 8.718, 15.249], [3.771, 2.61, 16.645], [7.463, 10.74, 15.904], [2.705, 5.223, 14.888], [6.229, 6.686, 16.205], [4.371, 6.108, 17.997], [2.7, 3.263, 14.74], [-0.308, 2.119, 14.985], [9.152, 6.075, 16.47], [4.213, 6.335, 14.467], [7.904, 3.044, 16.588], [0.602, 6.302, 17.034], [0.695, 10.499, 15.989], [3.501, 0.912, 15.496], [7.477, 1.502, 17.484], [9.415, 9.092, 14.389], [0.492, 8.7, 12.253], [7.613, 6.39, 17.601], [6.55, 7.065, 13.537], [5.136, 9.236, 18.349], [4.019, 4.482, 16.34]]}, "run_times": ["melt and quench of 2 cells with the learned potential PET-MAD, 64 runs (170 atoms): 2,797 to 6,468 s each on 4 vCPUs (AMD EPYC, Intel Xeon).", "r²SCAN relaxation in VASP, 127 runs (170 atoms): 1,144 to 11,300 s each on 16 vCPUs (AMD EPYC, Intel Xeon).", "HSE06 single point in VASP, 4 runs (170 atoms): 1,618 to 2,633 s each on 16 vCPUs (AMD EPYC)."]}